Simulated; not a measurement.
{"formula": "Ba3YB9O18", "space_group": "P6_3/m", "property": "vacancy", "of": {"defect": "O vacancy", "site": ["O", "12i", 0.1234, 0.62, 0.5816], "charge": 0}, "method": {"name": "r²SCAN supercell, relaxed in a fixed cell", "program": "dft", "known_error": "In 25 pure metals the vacancy's energy was 0.3 eV from the measured one on average and up to 1.1 eV off, and O's in twelve oxides 0.8 eV and up to 1.9; no alloy or metallic compound was checked, and of magnetic compounds only two oxides, whose O vacancies were 0.3 and 0.9 eV too high."}, "notes": ["It is in a supercell of 186 atoms that repeats every 12.5 Å.", "In the compound the chemical potential of O is at most its element's, and wherever it is lower, the vacancy costs less by as much.", "Only the neutral defect was calculated, though in a crystal with a gap a charged one may cost less.", "An element's sites are numbered in the order in which the structure lists them.", "The remaining notes are on the crystal's structure and ground state.", "The gap in r²SCAN is typically 20 to 30% too narrow, by our tests."], "values": {"formation_energy_with_its_atom_put_in_its_element_eV": 5.76, "the_same_with_no_atom_moved_eV": 6.98, "element_as": "O₂ molecules", "change_of_net_moment_muB": 0.0}, "structure": {"cell": {"a": 7.215, "c": 16.859}, "sites": [["Ba", "2a", 0, 0, 0.25], ["Ba", "4f", "1/3", "2/3", 0.1303], ["Y", "2b", 0, 0, 0], ["B", "6h", 0.4951, 0.1165, 0.25], ["B", "12i", 0.1647, 0.4495, 0.5824], ["O", "6h", 0.0814, 0.4143, 0.25], ["O", "6h", 0.458, 0.2905, 0.25], ["O", "12i", 0.0042, 0.2495, 0.5828], ["O", "12i", 0.1234, 0.62, 0.5816]], "relaxed_in": "r²SCAN", "starting_structure": "a measured one from the Crystallography Open Database"}, "ground_state": {"method": "r²SCAN", "program": "dft", "energy_above_hull_meV_per_atom": 8, "magnetic_order": "none"}, "notes_on_the_results": {"notes": ["Of the sites that DFT relaxed, the cheapest is O4.", "Relaxing moves the nearest atoms: 2 B by 0.26 Å inwards. The distances that shorten by 0.4 Å or more, to under 3.6 Å, are 1 B–B from 2.47 to 1.81 Å and 2 B–O from 3.67 to 2.96 Å.", "The crystal's gap in r²SCAN is 5.99 eV, and the vacancy leaves 2.0 electrons in it, about 0.9 eV above the valence band, and 2.0 empty states in it, about 5.0 eV above the valence band.", "The vacancy is set against the supercell relaxed without it, which lies 0.11 eV under the undistorted crystal. A learned potential (PET-OMat) gave DFT its first guesses. It finds the crystal itself ready to distort, as DFT does, so it didn't look for other minima, and one may be lower. From the undistorted crystal, DFT reached the same energy. Also relaxed: O2, 0.16 eV higher (its largest move is O's 0.51 Å, its shortest new contact is B–B at 1.82 Å and its highest filled level lies about 1.2 eV above the valence band); O3, 0.82 eV higher (its largest move is Ba's 0.39 Å, its shortest new contact is Ba–O at 2.93 Å and its highest filled level lies about 2.1 eV above the valence band); O1, 0.98 eV higher (its largest move is B's 0.13 Å and its highest filled level lies about 2.5 eV above the valence band)."]}, "run_times": {"this_property": ["Choice of a supercell: 1 s on 16 vCPUs (AMD EPYC).", "The learned potential PET-OMat, relaxations of a supercell with a vacancy (185 atoms, 4 defect positions): 6.0 min on 16 vCPUs (AMD EPYC).", "r²SCAN relaxation in a fixed cell, 8 runs (2×2×2 k-mesh): from 3.5 min (185 atoms, 6 steps) to 4.6 min (185 atoms, 8 steps) on 16 vCPUs (Intel Xeon), summing to 31 min.", "r²SCAN single point, 22 runs: from 17 s (62 atoms, 24 k-points) to 5.1 min (185 atoms, 2×2×2 k-mesh, spin-polarised) on 16 vCPUs, summing to 58 min.", "Together these used 25 vCPU-hours.", "Its runs, timed or not, include those on the perfect crystal, but not any shared ones behind its element's energy."]}}